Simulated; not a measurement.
{"formula": "Cs3Nd2HoTe6", "space_group": "C2/m", "property": "effective masses", "method": {"name": "r²SCAN+rVV10 without spin–orbit coupling or phonons, as the bare bands' conductivity masses, averaged over each edge's carriers at 300 K", "program": "Our DFT code and BoltzTraP2 26.3.1", "known_error": "We have no test with 4f electrons in the core, and in our tests against HSE06 with spin–orbit coupling, r²SCAN's mean masses were 8% off for the electrons of 12 semiconductors and 13% off for the holes of nine, which were mostly too light."}, "notes": ["A carrier's mass is the harmonic mean over directions.", "The distance to the next band is the least at one k-point, among the states within 0.1 eV of the edge.", "Spin–orbit coupling on its heavy atoms can change the masses markedly.", "Real 4f levels, which are left out, can lie within the gap, and then take the place of a band edge.", "Coordinates of k are in the reciprocal axes of the conventional cell.", "The remaining notes are on the crystal's structure and ground state.", "Nd and Ho are calculated as trivalent, with their 4f electrons held in the core, so those moments and levels are left out. Their PAW files are pslibrary's, regenerated with an added f projector that was set by agreement with VASP.", "The gap in r²SCAN+rVV10 is typically 20 to 30% too narrow, by our tests.", "With spin–orbit coupling a gap in r²SCAN+rVV10 is usually too narrow, so it needn't be nearer the real one than the gap without.", "The ground state's values with spin–orbit coupling are our DFT code's without it, plus the changes that VASP finds in r²SCAN, since our DFT code can't add it with our PAW files that hold 4f electrons in the core."], "caution": "The crystal's structure or ground state is in some doubt; see the notes after the results.", "values": {"electron_mass_mₑ": 0.47, "electron_masses_by_direction_mₑ": {"along b": 0.42, "along a": 0.42, "normal to the ab plane": 0.63}, "electron_density_of_states_mass_mₑ": 1.2, "effective_density_of_conduction_states_at_300_K_per_cm3": 3.4e+19, "conduction_bottom_at": "zone-boundary point k = (0, 1, 0)", "distance_to_the_next_conduction_band_eV": 0.26, "hole_mass_mₑ": 0.55, "hole_masses_by_direction_mₑ": {"along a": 0.39, "along b": 0.39, "normal to the ab plane": 2.6}, "hole_density_of_states_mass_mₑ": 1.1, "effective_density_of_valence_states_at_300_K_per_cm3": 2.8e+19, "valence_top_at": "Γ", "distance_to_the_next_valence_band_eV": 0.0}, "structure": {"cell": {"a": 7.923, "b": 13.723, "c": 9.256, "beta": 106.59}, "sites": [["Cs", "2a", 0, 0, 0], ["Cs", "4g", 0, 0.33, 0], ["Nd", "4h", 0, 0.1663, 0.5], ["Ho", "2d", 0, 0.5, 0.5], ["Te", "4i", 0.2409, 0, 0.6959], ["Te", "8j", 0.227, 0.3377, 0.6943]], "relaxed_in": "r²SCAN+rVV10", "starting_structure": "a calculated one from the Alexandria database"}, "ground_state": {"method": "r²SCAN+rVV10", "program": "our DFT code", "energy_above_hull_meV_per_atom": 3, "magnetic_order_without_4f_moments": "none"}, "notes_on_the_results": {"notes": ["Two bands meet at the valence top, to within 5 meV.", "The remaining notes are on the crystal's structure and ground state.", "The ground state's band edges weren't searched for again with spin–orbit coupling, so its gap with that may be too wide."]}, "run_times": {"this_property": ["Our DFT code, r²SCAN+rVV10 single point with band energies, 6 runs (12 atoms, 3×3×3 k-mesh): from 14 s (bands at 38 k-points) to 57 s (bands at 320 k-points) on 16 vCPUs (Intel Xeon), summing to 3.1 min.", "BoltzTraP2, band interpolation and Boltzmann transport (12 atoms, 6 bands, 784 irreducible k-points): 21 s on 4 vCPUs (AMD EPYC).", "Together these used 50 vCPU-minutes."]}}